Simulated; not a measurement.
{"formula": "Rb2K2IrO4", "space_group": "C2/m", "property": "magnetic ground state among collinear orders", "method": {"name": "r²SCAN", "program": "dft", "known_error": "On insulators without a U in our tests, it told rightly whether a magnet has a net moment or is an antiferromagnet in 124 of 135, missed measured ordered moments by 0.4 μB on average, and gave an order to 9 of 22 that really have none. Its competing phases and elements may have used any of our builds. Put on one zero, their energies agreed within 0.13 meV per atom in nine of ten, but about one magnetic run in fifty ended in another state."}, "notes": ["The moments are spins alone, and a site's is that within a sphere whose radius is about 0.4 of its atom's shortest bond. That holds only a third to three quarters of a 4d or 5d ion's spin.", "The values with spin–orbit coupling rest on a further run, with no atom moved and the spins started along c. All the others leave it out.", "With spin–orbit coupling a gap in r²SCAN is usually too narrow, so it needn't be nearer the real one than the gap without.", "The magnetic orders were compared without spin–orbit coupling, which is strong on Ir, and can change which is lowest."], "caution": "Some of these results are doubtful; see the notes after them.", "structure": {"cell": {"a": 9.67, "b": 6.435, "c": 6.057, "beta": 107.53}, "sites": [["Rb", "4i", 0.3834, 0, 0.1631], ["K", "4i", 0.195, 0, 0.5914], ["Ir", "2a", 0, 0, 0], ["O", "8j", 0.1124, 0.2098, 0.1994]], "relaxed_in": "r²SCAN", "starting_structure": "a calculated one, made by putting other elements into a structure from the Materials Project or the Crystallography Open Database and relaxing it with the learned potential PET-OMat"}, "values": {"magnetic_order": "antiferromagnetic", "kind_of_order_is_decided_in_this_method": true, "net_moment_μB_per_formula_unit": 0.0, "site_moments_μB": {"Ir": [1.17, -1.17], "O": [0.28, -0.28]}, "with_spin_orbit": {"sizes_of_spin_moments_μB": {"Ir": 1.12, "O": 0.27}}, "without_it_on_the_same_k_points": {"sizes_of_spin_moments_μB": {"Ir": 1.17, "O": 0.28}}, "list_of_orders": [{"order": "the ground state's order (spins opposed in all of the Ir–Ir pairs at 5.81 Å and all at 6.06 Å)", "energy_meV_per_magnetic_atom": -2.5}, {"order": "spins opposed in half of the Ir–Ir pairs at 5.81 Å and none at 6.06 Å", "energy_meV_per_magnetic_atom": -2.3}, {"order": "spins opposed in half of the Ir–Ir pairs at 5.81 Å and all at 6.06 Å", "energy_meV_per_magnetic_atom": -2.1}, {"order": "spins opposed in all of the Ir–Ir pairs at 5.81 Å and none at 6.06 Å", "energy_meV_per_magnetic_atom": -2.0}, {"order": "parallel spins", "energy_meV_per_magnetic_atom": 0}]}, "ground_state": {"method": "r²SCAN", "program": "dft", "energy_above_hull_meV_per_atom": 0}, "notes_on_the_results": {"notes": ["By their coarse meshes of k-points, the list's energies can be several meV off.", "Spins are opposed in all of the Ir–Ir pairs at 5.81 Å and in all at 6.06 Å.", "This is the lowest state found from seven collinear starts. The list's distances and energies, per Ir, are from rougher runs with fewer k-points, on the structure relaxed from parallel spins. With the full k-points, and relaxed only where that promised a gain, this state lies 2.5 meV per Ir below parallel spins. Relaxing this order promised next to no gain, so its structure is the one to which the parallel start relaxed. The list leaves out further states, from +0.3 up.", "Without a U, the gap in r²SCAN of a compound with moments on an open d shell can be several times too narrow."]}}